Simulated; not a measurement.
{"series": "Crystals of M(C5H15N2Si)(NtBu)2Br (C5H15N2Si is CN(C)[N-][Si](C)(C)C; NtBu is CC(C)(C)[N-2])", "what_changes": "the metal M, or the crystal's form", "about": "These values are gathered from the members' own records, and the series may have further members that aren't given here. A pair of members is compared in the methods that have both. The methods disagree on it if two put it in opposite orders, each by more than any stated margin, and it's otherwise too close to tell if one is within that margin. Signs are counted likewise. A percentage is null where the mean size is within the margin. Agreement between methods doesn't show that they're right.", "quantities": [{"quantity": "the static energy of sublimation, in kJ/mol", "methods_and_checks": ["Plane-wave PAW DFT in VASP 6.6.1, at 520 eV, without spin–orbit coupling. rev-vdW-DF2 relaxed the crystal, with its cell and in its starting symmetry unless a mode at Γ proved clearly unstable, and the free molecule. r²SCAN-D4, r²SCAN+rVV10 and, in all but the dearest crystals, PBE0-D4 are single points on those structures. The compound is taken to stay this crystal and to evaporate whole: melting, other crystal forms, the loss of a ligand and decomposition weren't calculated, so a value doesn't show that it can be sublimed. In a check against measurements, rev-vdW-DF2 met our marks for enthalpies and temperatures, but missed our mark for changes between like compounds. They're mostly halides, carbonyls, cyclopentadienyls and β-diketonates, with no amide or alkoxide. Some vibrations, single points and gases' shapes were redone after its first scores. On 69 measured crystals the enthalpy's mean error was 13% in rev-vdW-DF2, 13% in r²SCAN-D4, 19% in r²SCAN+rVV10 and 11% in PBE0-D4, with biases of +8%, +3%, +17% and +3%. Part of that is the measurements', as two of one compound differ by 13% on average, in the 39 that have several. In rev-vdW-DF2 the change between 92 like pairs was off by 14 kJ/mol (81% of its mean size), with the right sign in 40 of the 53 changes of 10 kJ/mol or more. On 29, the kelvins at which a measured pressure is reached were off by 8%, 12%, 8% and 12%, in that order of methods, and the pressures by a mean 1.0, 1.6, 1.0 and 1.7 powers of ten. For the 16 metal-organics, hypothetical packings included, log10 of the calculated pressure over the measured one averaged +1.2, +1.9, +0.1 and +2.4, and 9 M(acac)3's entropies of sublimation were 12 to 20% too high, which r²SCAN+rVV10's high enthalpies offset. Hypothetical packings were off by 24% in 25 enthalpies and 15% in 6 temperatures, in rev-vdW-DF2. The worst temperature, ZrBr4's, was off by -44%."], "members": [{"member": "Mo(C5H15N2Si)(NtBu)2Br in P2_1/c, hypothetical, packed as its analogue in COD 4333215", "rev-vdW-DF2": 116.3, "r²SCAN-D4": 102.2, "r²SCAN+rVV10": 117.0, "PBE0-D4": 102.1}, {"member": "W(C5H15N2Si)(NtBu)2Br in P2_1/c, COD 4333215", "rev-vdW-DF2": 117.8, "r²SCAN-D4": 104.2, "r²SCAN+rVV10": 118.6, "PBE0-D4": 105.4}], "agreement": {"margin": 2.0, "all methods": {"on_each_member's_sign": {"agree": 2, "disagree": 0}, "on_each_pair's_order": {"agree": 0, "disagree": 0, "too_close_to_tell": 1}}, "r²SCAN-D4 against rev-vdW-DF2": {"on_each_member's_sign": {"agree": 2, "disagree": 0}, "on_each_pair's_order": {"agree": 0, "disagree": 0, "too_close_to_tell": 1}, "mean_difference": -13.8, "mean_absolute_difference_as_percent_of_the_mean_size": 11.8, "mean_absolute_difference_in_changes_between_members_as_percent_of_their_mean_size": null}, "r²SCAN+rVV10 against rev-vdW-DF2": {"on_each_member's_sign": {"agree": 2, "disagree": 0}, "on_each_pair's_order": {"agree": 0, "disagree": 0, "too_close_to_tell": 1}, "mean_difference": 0.75, "mean_absolute_difference_as_percent_of_the_mean_size": 0.6, "mean_absolute_difference_in_changes_between_members_as_percent_of_their_mean_size": null}, "PBE0-D4 against rev-vdW-DF2": {"on_each_member's_sign": {"agree": 2, "disagree": 0}, "on_each_pair's_order": {"agree": 0, "disagree": 0, "too_close_to_tell": 1}, "mean_difference": -13.3, "mean_absolute_difference_as_percent_of_the_mean_size": 11.4, "mean_absolute_difference_in_changes_between_members_as_percent_of_their_mean_size": null}}}]}